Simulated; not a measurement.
{"formula": "Ni3Bi4", "space_group": "C2/m", "property": "plasma frequency and Fermi velocity", "method": {"name": "r²SCAN", "program": "The DFT code and BoltzTraP2 26.3.1", "known_error": "In our tests on 28 metals, its plasma frequencies missed the measured ones by 13% in the median and were mostly too high, most of all in the magnets Fe and FeSn, at 1.7 and 2.6 times the measured."}, "notes": ["BoltzTraP2 interpolated the bands from 1113 irreducible k-points. The sums over the Fermi surface are at 300 K, without spin–orbit coupling. The plasma frequency is Drude's, unscreened. All electrons are taken to have one mean free path λ, which isn't calculated. Correlations that make electrons heavier are left out."], "caution": "The crystal's structure or ground state is in some doubt; see the notes after the results.", "structure": {"cell": {"a": 12.878, "b": 4.038, "c": 6.937, "beta": 123.32}, "sites": [["Ni", "2a", 0, 0, 0], ["Ni", "4i", 0.2458, 0, 0.2422], ["Bi", "4i", 0.1305, 0, 0.7893], ["Bi", "4i", 0.3747, 0, 0.7035]], "relaxed_in": "r²SCAN", "starting_structure": "a calculated one from the Alexandria database"}, "values": {"plasma_frequency_eV": 4.95, "rms_fermi_velocity_1e5_m_per_s": 5.9, "resistivity_times_mean_free_path_1e-16_ohm_m2": 12.7, "lowest_plasma_frequency_eV": 3.82, "highest_plasma_frequency_eV": 5.78, "resistivity_times_mean_free_path_along_best_axis_1e-16_ohm_m2": 10.0, "resistivity_times_mean_free_path_along_worst_axis_1e-16_ohm_m2": 19.3}, "ground_state": {"method": "r²SCAN", "program": "dft", "energy_above_hull_meV_per_atom": 16, "magnetic_order": "none"}, "notes_on_the_results": {"notes": ["The plasma frequency is 5.78 eV along b, 5.05 at 3° from c and 3.82 at 3° from the normal to the bc plane, with a root mean square of 4.95. On their own k-mesh, these sums have 0.58 states per eV and atom at the Fermi level.", "The resistivity times λ is 10.0 × 10⁻¹⁶ Ω m² along b, 11.9 at 7° from c and 19.3 at 7° from the normal to the bc plane, with a harmonic mean of 12.7.", "The remaining notes are on the crystal's structure and ground state.", "The crystal's relaxation moved far from the starting structure."]}, "run_times": {"this_property": ["r²SCAN single point with band energies, 5 runs (7 atoms, 288 k-points): from 6 s (bands at 153 k-points) to 39 s (bands at 1,113 k-points) on 16 vCPUs, summing to 86 s.", "BoltzTraP2, band interpolation and Boltzmann transport, 3 runs (7 atoms, 6 bands): from 10 s (153 irreducible k-points) to 16 s (1,113 irreducible k-points) on 4 vCPUs (Intel Xeon), summing to 36 s.", "Together these used 25 vCPU-minutes."]}}